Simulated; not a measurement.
{"material": "amorphous SiO₂/largely crystalline HfO₂ with an oxide layer of 75% Pr and 25% P", "family": "dipole layers between amorphous silica and largely crystalline hafnia", "design": {"dopant": "Pr", "codopant": "P", "share": 25}, "added_cations_1e14_per_cm2": {"P": 1.81, "Pr": 5.44}, "method": "Learned potentials made this structure. NEP89 quenched the two films, and PET-MAD relaxed them, and then, with every mass set to 25 u, melted the middle of the stack at 5000 K, held it at 3200 K for 4.5 ps, cooled it to 1400 K in 9 ps and then to 100 K, and relaxed it. r²SCAN in our DFT code at 500 eV (PAW, Γ point, dipole correction) then relaxed it for up to 12 steps, towards 0.12 eV/Å. Atoms tagged 0 stayed where the potentials put them, and those tagged 2 moved as one body. The undoped stacks' and crystalline oxides' values were calculated beforehand in our DFT code, with the same PAW files. A threshold shift is the vacuum step of a blank, which is the same stack with a layer of HfO₂, less this stack's. The learned potential is poor for open 4f shells, so it melted La in place of Pr, and only the DFT relaxation tells the two apart. There Pr is trivalent, with its 4f electrons held in the core, so their levels are left out of the gap. In trials with P alone, no chain of bonds joined the silica to the hafnia in 3 of 16 cells. The shift of such a cell is that of two separate faces with the oxide between them, and not of a bonded gate stack.", "check_against_measurements": "This method missed its check: for six elements, differences between mean shifts were 0.32 V off, where 0.25 was allowed and predicting no change gives 0.44. That supports a large change's direction, and not its size. The other quantities are unchecked. No measured shift was compared for P. No measured shift was compared for Pr.", "limits": "There is no silicon channel, gate metal or fixed charge, and the layer was put at the interface by hand. The potentials have no explicit long-range electrostatics. PET-MAD's energies favour large dipoles more than r²SCAN's do, so it probably exaggerates differences between layers. The slab's free faces can set its gap. The melt's height is fixed by an assumed volume for each oxide, which the added thickness mostly repeats.", "note": "This is one small glass. Its step scatters from glass to glass by 0.6 to 1.2 V, depending on the layer, so only the mean of many is a prediction. A state's shares are as our DFT code divides it among the atoms, and another division would give other shares.", "caution": "Some of these results are doubtful; see the notes after them.", "zero_of_the_shifts": "The blank only adds HfO₂ to HfO₂, which should shift nothing, yet its vacuum step lies 0.26 ± 0.05 V from that of the stack with no layer, for an unknown cause. So the zero of these shifts is unsure by about that much, and those from the blank were mostly more negative than the measured ones.", "threshold_shift_of_all_cells_V": {"mean": -0.484, "standard_error": 0.085, "cells": 127, "mean_from_the_stack_with_no_layer": -0.223}, "r2SCAN": {"vacuum_step_hafnia_less_silica_eV": -0.564, "slab_gap_eV": 4.206, "highest_filled_state_shares": {"Si": 0.0, "O": 0.95, "Hf": 0.05, "Pr": 0.0, "P": 0.0}, "lowest_empty_state_shares": {"Si": 0.01, "O": 0.51, "Hf": 0.35, "Pr": 0.12, "P": 0.0}, "threshold_shift_V": -1.037, "largest_force_left_eV_per_angstrom": 0.624, "dopants": {"P": {"effective_coordination_number": 3.97, "oxygen_bond_angstrom": 1.541, "share_of_its_oxygens_on_Si": 0.25, "share_of_its_oxygens_on_Hf": 0.25}, "Pr": {"effective_coordination_number": 5.74, "oxygen_bond_angstrom": 2.431, "share_of_its_oxygens_on_Si": 0.28, "share_of_its_oxygens_on_Hf": 0.62}}, "Si_O_Si_bridges": 42, "oxygens_on_one_Si": 11, "O_O_bonds": 0}, "structure_from_the_learned_potentials": {"cell_angstrom": [10.5, 10.5, 30.0], "elements": "Si Si Si Si O Si O O O O O O O O Si O Si O O O O Si Si O Si O Si Si O Si O Si O O Si O O Si Si O Si O O O Si O Si O O O O O O O O Si O O O Si O O O O O O Si O O O Si O O O O Hf Hf Hf O O Hf O Hf O Hf O O Hf O O Hf Hf O O Hf Hf O O Hf Hf O O O O Hf O O Hf O Hf O O Hf O O O O O O O Hf O O O O Hf Hf O O O O O Hf Hf O O O O O O O O Hf Hf Pr O O O P O O O Pr Pr O P O O Pr O O O O Pr Pr O", "tags": "1011010101001010100110011001000000101001000111001101111100101101010111101222222221111221111221211111112211122121212122121112112122111222121222221111111111111111111111", "positions_angstrom": [[6.037, 0.94, 13.104], [0.029, 0.477, 6.433], [3.808, 0.682, 11.381], [1.517, 1.679, 10.159], [0.359, 4.674, 5.794], [9.449, 2.566, 11.128], [9.82, 3.483, 7.816], [8.828, 1.392, 12.014], [0.684, 6.24, 8.003], [6.625, 0.177, 11.805], [0.181, 1.954, 5.781], [3.672, 9.9, 8.085], [10.277, 7.571, 10.153], [10.15, 7.222, 5.804], [3.896, 3.206, 9.766], [7.643, 7.976, 5.882], [10.313, 6.177, 9.351], [6.54, 6.491, 7.681], [8.519, 3.264, 5.513], [4.091, 9.741, 10.779], [1.229, 8.52, 12.144], [5.299, 6.483, 8.692], [2.772, 0.63, 7.483], [7.172, 4.104, 14.742], [8.21, 10.421, 11.546], [7.267, 3.893, 7.735], [9.726, 9.904, 8.954], [5.203, 5.497, 11.375], [4.418, 3.445, 8.184], [9.18, 8.419, 6.309], [9.658, 9.838, 5.633], [4.358, 3.107, 6.614], [4.987, 6.878, 5.602], [2.139, 1.494, 8.712], [1.264, 4.359, 11.535], [1.559, 10.446, 6.641], [5.895, 6.459, 16.318], [0.732, 6.16, 6.373], [6.57, 6.749, 6.092], [5.063, 8.002, 9.203], [3.713, 6.039, 6.265], [9.44, 8.628, 7.928], [3.912, 6.239, 7.868], [2.182, 3.25, 10.372], [3.79, 8.927, 9.412], [5.943, 5.714, 9.951], [8.556, 4.02, 8.69], [9.779, 0.637, 7.877], [4.4, 0.84, 12.875], [8.908, 7.375, 15.808], [2.232, 6.563, 5.872], [10.462, 1.841, 10.1], [4.386, 1.758, 10.28], [8.795, 9.284, 12.467], [8.386, 3.291, 10.136], [1.064, 8.486, 10.565], [7.074, 5.351, 5.442], [8.817, 5.601, 9.013], [10.434, 3.523, 11.985], [9.993, 3.36, 6.204], [2.089, 4.922, 12.746], [2.191, 0.906, 11.397], [3.708, 4.437, 5.916], [0.624, 9.875, 9.784], [3.584, 1.677, 6.525], [4.793, 3.896, 14.425], [7.146, 3.866, 6.11], [4.414, 6.723, 11.931], [2.429, 8.092, 9.753], [8.488, 10.157, 9.965], [4.476, 7.303, 16.079], [5.812, 2.971, 5.88], [2.177, 3.107, 19.409], [0.724, 6.605, 24.505], [7.728, 6.604, 24.498], [4.227, 10.486, 23.028], [5.976, 2.65, 24.128], [7.727, 10.487, 23.029], [5.977, 4.121, 22.735], [9.479, 6.649, 22.542], [9.476, 2.65, 24.135], [7.512, 2.552, 20.061], [2.722, 1.349, 20.358], [0.696, 4.802, 17.016], [0.803, 9.711, 18.834], [5.978, 6.648, 22.542], [9.478, 4.121, 22.744], [4.056, 4.332, 19.183], [4.474, 8.436, 14.91], [6.862, 7.854, 19.113], [5.966, 3.898, 16.561], [7.727, 5.235, 23.025], [7.723, 3.798, 24.555], [0.702, 5.5, 20.78], [0.727, 5.237, 23.031], [7.942, 4.337, 19.123], [3.987, 3.94, 17.149], [5.998, 4.677, 18.584], [0.835, 4.469, 19.033], [0.116, 6.7, 16.543], [10.331, 0.629, 15.725], [1.122, 2.279, 14.302], [2.474, 1.401, 22.546], [2.476, 9.374, 22.744], [9.307, 1.426, 20.373], [0.741, 0.587, 20.753], [9.556, 0.284, 18.72], [0.725, 10.488, 23.031], [5.979, 1.398, 22.545], [5.164, 8.877, 19.154], [2.473, 6.652, 22.547], [0.8, 8.215, 20.132], [4.227, 5.236, 23.026], [6.452, 0.431, 14.534], [4.228, 6.602, 24.501], [6.35, 2.558, 12.897], [9.476, 9.372, 22.739], [4.228, 3.795, 24.554], [4.293, 0.156, 20.945], [5.978, 9.37, 22.738], [6.008, 1.278, 20.427], [7.77, 0.134, 20.918], [7.926, 5.396, 20.838], [0.726, 1.355, 24.506], [2.504, 5.742, 18.807], [7.43, 7.504, 17.125], [2.477, 2.649, 24.131], [4.487, 2.58, 20.118], [7.725, 9.046, 24.556], [0.724, 9.047, 24.556], [8.965, 6.157, 18.294], [3.961, 5.383, 20.893], [2.424, 6.842, 20.504], [2.476, 7.9, 24.132], [4.227, 9.044, 24.555], [0.727, 3.798, 24.558], [7.842, 3.409, 17.282], [7.727, 1.355, 24.505], [3.834, 8.141, 20.31], [4.226, 1.353, 24.5], [2.477, 4.122, 22.742], [9.476, 1.401, 22.548], [5.977, 7.898, 24.128], [9.476, 7.899, 24.128], [7.992, 1.024, 16.687], [9.802, 3.241, 19.464], [2.56, 0.11, 18.815], [1.738, 10.241, 14.433], [6.128, 3.884, 13.672], [0.649, 8.406, 17.356], [4.369, 8.301, 17.42], [6.239, 4.951, 12.544], [10.173, 8.983, 14.149], [4.514, 0.089, 16.042], [3.313, 6.28, 15.664], [1.251, 1.023, 15.161], [0.823, 6.998, 14.749], [0.721, 5.3, 10.364], [8.92, 7.4, 20.435], [7.116, 9.354, 16.739], [2.344, 1.384, 16.214], [5.773, 0.233, 18.74], [5.791, 1.954, 16.532], [2.432, 4.002, 15.38], [2.856, 7.342, 13.418], [4.292, 4.243, 10.896]]}, "structure_after_r2SCAN": {"cell_angstrom": [10.5, 10.5, 30.0], "elements": "Si Si Si Si O Si O O O O O O O O Si O Si O O O O Si Si O Si O Si Si O Si O Si O O Si O O Si Si O Si O O O Si O Si O O O O O O O O Si O O O Si O O O O O O Si O O O Si O O O O Hf Hf Hf O O Hf O Hf O Hf O O Hf O O Hf Hf O O Hf Hf O O Hf Hf O O O O Hf O O Hf O Hf O O Hf O O O O O O O Hf O O O O Hf Hf O O O O O Hf Hf O O O O O O O O Hf Hf Pr O O O P O O O Pr Pr O P O O Pr O O O O Pr Pr O", "tags": "1011010101001010100110011001000000101001000111001101111100101101010111101222222221111221111221211111112211122121212122121112112122111222121222221111111111111111111111", "positions_angstrom": [[6.081, 0.942, 13.016], [0.029, 0.477, 6.433], [3.813, 0.662, 11.342], [1.54, 1.703, 10.156], [0.359, 4.674, 5.794], [9.466, 2.554, 11.126], [9.82, 3.483, 7.816], [8.841, 1.379, 12.007], [0.684, 6.24, 8.003], [6.688, 0.012, 11.848], [0.181, 1.954, 5.781], [3.672, 9.9, 8.085], [10.286, 7.54, 10.152], [10.15, 7.222, 5.804], [3.95, 3.188, 9.779], [7.643, 7.976, 5.882], [10.317, 6.152, 9.352], [6.54, 6.491, 7.681], [8.519, 3.264, 5.513], [4.05, 9.68, 10.797], [1.295, 8.514, 12.08], [5.299, 6.483, 8.692], [2.772, 0.63, 7.483], [7.577, 3.766, 14.404], [8.283, 10.371, 11.581], [7.267, 3.893, 7.735], [9.726, 9.904, 8.954], [5.309, 5.458, 11.372], [4.418, 3.445, 8.184], [9.18, 8.419, 6.309], [9.658, 9.838, 5.633], [4.358, 3.107, 6.614], [4.987, 6.878, 5.602], [2.139, 1.494, 8.712], [1.287, 4.344, 11.518], [1.559, 10.446, 6.641], [6.403, 6.566, 15.781], [0.732, 6.16, 6.373], [6.57, 6.749, 6.092], [5.072, 8.003, 9.197], [3.713, 6.039, 6.265], [9.44, 8.628, 7.928], [3.912, 6.239, 7.868], [2.24, 3.254, 10.363], [3.779, 8.904, 9.391], [5.954, 5.695, 9.912], [8.556, 4.02, 8.69], [9.779, 0.637, 7.877], [4.452, 0.813, 12.806], [9.428, 7.084, 15.619], [2.232, 6.563, 5.872], [10.484, 1.84, 10.096], [4.404, 1.7, 10.217], [8.95, 9.287, 12.496], [8.404, 3.277, 10.128], [1.079, 8.456, 10.523], [7.074, 5.351, 5.442], [8.817, 5.601, 9.013], [10.459, 3.503, 11.987], [9.993, 3.36, 6.204], [2.168, 4.896, 12.676], [2.205, 0.895, 11.366], [3.708, 4.437, 5.916], [0.638, 9.846, 9.748], [3.584, 1.677, 6.525], [5.178, 3.886, 14.284], [7.146, 3.866, 6.11], [4.541, 6.655, 11.996], [2.43, 8.046, 9.686], [8.515, 10.136, 9.986], [4.977, 7.409, 15.8], [5.812, 2.971, 5.88], [2.52, 3.234, 19.151], [1.076, 6.687, 24.166], [8.079, 6.686, 24.158], [4.579, 10.568, 22.688], [6.328, 2.732, 23.788], [8.078, 10.57, 22.69], [6.328, 4.203, 22.396], [9.831, 6.731, 22.203], [9.828, 2.732, 23.795], [7.849, 2.538, 19.633], [3.062, 1.478, 20.028], [1.265, 4.722, 16.601], [1.193, 9.869, 18.46], [6.33, 6.73, 22.203], [9.829, 4.203, 22.404], [4.362, 4.394, 18.816], [4.86, 8.733, 14.858], [7.672, 7.808, 18.638], [6.345, 3.968, 16.317], [8.079, 5.318, 22.685], [8.074, 3.88, 24.216], [1.09, 5.624, 20.493], [1.079, 5.32, 22.691], [8.342, 4.347, 18.858], [4.348, 4.03, 16.816], [6.37, 4.76, 18.278], [1.1, 4.591, 18.688], [0.723, 6.667, 16.35], [10.732, 0.732, 15.27], [1.76, 2.212, 13.89], [2.825, 1.483, 22.206], [2.827, 9.456, 22.404], [9.653, 1.448, 20.024], [1.09, 0.621, 20.388], [9.93, 0.434, 18.294], [1.076, 10.57, 22.691], [6.33, 1.48, 22.205], [5.872, 8.656, 19.066], [2.825, 6.734, 22.207], [1.298, 8.351, 19.741], [4.578, 5.318, 22.687], [6.53, 0.74, 14.504], [4.58, 6.685, 24.161], [6.382, 2.509, 12.525], [9.827, 9.454, 22.399], [4.579, 3.877, 24.214], [4.61, 0.282, 20.644], [6.329, 9.452, 22.399], [6.329, 1.289, 20.08], [8.092, 0.159, 20.571], [8.277, 5.439, 20.521], [1.078, 1.437, 24.166], [2.79, 5.882, 18.443], [7.87, 7.702, 16.614], [2.828, 2.732, 23.791], [4.871, 2.604, 19.649], [8.077, 9.128, 24.216], [1.075, 9.13, 24.216], [9.957, 5.83, 18.226], [4.307, 5.442, 20.531], [2.831, 6.934, 20.17], [2.827, 7.982, 23.792], [4.579, 9.127, 24.215], [1.078, 3.88, 24.218], [8.333, 3.654, 16.927], [8.078, 1.437, 24.165], [4.341, 8.162, 20.067], [4.578, 1.435, 24.16], [2.828, 4.204, 22.402], [9.828, 1.483, 22.209], [6.329, 7.98, 23.788], [9.827, 7.981, 23.789], [8.514, 1.344, 16.208], [10.192, 3.252, 19.265], [2.945, 0.26, 18.439], [2.057, 10.11, 14.111], [6.434, 3.77, 13.419], [0.981, 8.544, 17.004], [5.134, 8.19, 17.29], [6.51, 4.928, 12.384], [10.395, 8.962, 14.148], [4.871, 0.24, 16.282], [3.765, 6.462, 15.369], [1.721, 0.974, 14.769], [1.306, 7.069, 14.555], [0.718, 5.238, 10.324], [9.622, 7.303, 20.036], [8.012, 9.509, 16.081], [2.734, 1.238, 15.905], [6.116, 0.013, 18.488], [6.273, 2.066, 16.661], [2.818, 4.142, 14.937], [3.186, 7.858, 13.361], [4.418, 4.162, 10.939]]}, "notes_on_the_results": {"known_limit": "Where our DFT code holds a lanthanide's 4f shell in the core, it uses pslibrary's PAW files with an added f projector. That projector was set by agreement with VASP, so a repeat in VASP isn't wholly independent. "}, "run_times": ["melt and quench of 2 cells with the learned potential PET-MAD, 64 runs (166 atoms): 2,110 to 5,185 s each on 4 vCPUs (AMD EPYC, Intel Xeon).", "r²SCAN relaxation in our DFT code, 127 runs (166 atoms): 153 to 1,042 s each on 16 vCPUs (AMD EPYC, Intel Xeon).", "HSE06 single point in our DFT code, 4 runs (166 atoms): 473 to 722 s each on 16 vCPUs (AMD EPYC)."]}